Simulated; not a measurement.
{"formula": "Ti5RhGa6", "space_group": "Immm", "property": "orbital make-up of the electronic states", "method": {"name": "r²SCAN, with Löwdin's projections of the states", "program": "our DFT code", "known_error": "In our tests on 61 crystals, our DFT code and VASP agreed within 0.05 eV on a centre and 1 point on a share nine times in ten, but another choice of orbitals often changes a share by 10 to 60% of itself, and typically moves a centre by 0.1 eV, or by 0.3 for an early metal's d and 0.7 for a metal's p."}, "notes": ["Our DFT code projects the states on free atoms' orbitals, made orthogonal by Löwdin's method, and our own script averages over energy, so counts and shares are approximate.", "A shell's centre is the mean energy of the middle 80% of its filled states, over all its element's atoms, and its marks are the means around their 10% and 90% points. Its count includes its share of the bonds, so a formally empty shell has one too.", "Energies are from the Fermi level, and states are counted down to −12 eV, or −17 for Ti 3d, Ga 4s and Ga 4p. A shell may have gaps between its marks, so its centre is a mean and needn't be a level. Weight in a distant band can pull a mark far out, and the centre too.", "Densities of states are of both spins, and are converged to about 5%, except beside narrow peaks and in dips. Those at the Fermi level are averaged over about 0.1 eV, so beside a steep edge they take in its tail.", "The rest of the states lies in shells that aren't named, such as most elements' outer s, or in no orbital, as between the atoms. Most metals' empty p shells aren't projected on, so their neighbours' counts and shares take in part of that weight."], "structure": {"cell": {"a": 3.951, "b": 7.684, "c": 12.027}, "sites": [["Ti", "2a", 0, 0, 0], ["Ti", "4i", 0, 0, 0.3323], ["Ti", "4j", 0.5, 0, 0.1613], ["Rh", "2d", 0.5, 0, 0.5], ["Ga", "4h", 0, 0.2414, 0.5], ["Ga", "8l", 0, 0.2546, 0.1665]], "relaxed_in": "r²SCAN", "starting_structure": "a calculated one from the Alexandria database"}, "values": {"filled_shells": {"Ti 3d": {"electrons_per_atom": 2.9, "centre_eV": -1.62, "lower_mark_eV": -4.9, "upper_mark_eV": -0.3}, "Rh 4d": {"electrons_per_atom": 8.3, "centre_eV": -2.81, "lower_mark_eV": -4.8, "upper_mark_eV": -0.8}, "Ga 4s": {"electrons_per_atom": 1.1, "centre_eV": -7.15, "lower_mark_eV": -9.7, "upper_mark_eV": -3.3}, "Ga 4p": {"electrons_per_atom": 2.4, "centre_eV": -3.49, "lower_mark_eV": -7.8, "upper_mark_eV": -1.0}}, "states_at_the_fermi_level_per_eV_per_atom": 0.67, "mean_states_per_eV_per_atom_in_ranges_from_the_fermi_level": {"−1.5 to 0 eV": 0.69, "−0.3 to 0 eV": 0.7, "0 to 0.3 eV": 0.8, "0 to 1.5 eV": 0.72}, "shares_at_the_fermi_level_percent": {"Ti 3d": 67, "Ga 4p": 13, "Rh 4d": 12, "Ga 4s": 2, "the rest": 6}, "states_at_the_fermi_level_per_eV_per_atom_of_its_element": {"Ti 3d": 1.07, "Rh 4d": 0.99, "Ga 4s": 0.033, "Ga 4p": 0.17}}, "ground_state": {"method": "r²SCAN", "program": "our DFT code", "energy_above_hull_meV_per_atom": 94, "magnetic_order": "none"}, "notes_on_the_results": {"notes": ["Within 1.5 eV of the Fermi level the density of states, per eV and atom and averaged over about 0.1 eV, is highest (1.40) at the upper end of that range. Within 1.5 eV of the Fermi level it is lowest (0.44) at the lower end of that range."]}, "run_times": {"this_property": ["Our DFT code, r²SCAN single point with density of states (12 atoms, 10×10×10 k-mesh, 19×19×19 k-mesh for the density of states): 2.2 min on 16 vCPUs (Intel Xeon)."]}}